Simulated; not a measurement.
{"formula": "CsPbMgCl6", "space_group": "P312", "property": "relaxed structure and formation energy", "method": {"name": "r²SCAN+rVV10", "program": "dft"}, "notes": ["A learned potential took the relaxation's first steps, and DFT finished it. No distortion of lower symmetry was looked for, except any that an order of spins or orbitals brings, so the crystal may be unstable against one.", "The values with spin–orbit coupling rest on a further run, with no atom moved and the spins started along c. All the others leave it out. In our tests on four compounds of Pb, formation energies lay 0.12 eV per atom below measured enthalpies on average without the coupling, and 0.03 below with it.", "The hull is built from a list of measured and predicted phases of these elements, in the same method. Most of those were relaxed by a learned potential and then loosely by DFT, which in a few left the potential's cell as it was.", "Without spin–orbit coupling, which lowers free atoms of Tl, Pb, Bi and Po, the cohesive energy is too high.", "The formation energy is relative to bcc Cs, fcc Pb, hcp Mg and Cl₂ molecules.", "Our list of phases has no other structure of this formula, so none was compared.", "Its gap is called direct or indirect in the zone of the magnetic cell, which is twice as large as the crystal's primitive cell and folds its bands.", "r²SCAN+rVV10 can choose the wrong magnetic order, or give one to a crystal that really has none."], "caution": "Some of these results are doubtful; see the notes after them.", "structure": {"cell": {"a": 6.752, "c": 7.677}, "sites": [["Cs", "1a", 0, 0, 0], ["Pb", "1d", "1/3", "2/3", 0.5], ["Mg", "1f", "2/3", "1/3", 0.5], ["Cl", "6l", 0.382, 0.0226, 0.3054]], "relaxed_in": "r²SCAN+rVV10", "before_relaxation": {"source": "a calculated one from the Alexandria database", "space_group": "P312", "cell": {"a": 6.933, "c": 7.704}, "sites": [["Cs", "1a", 0, 0, 0], ["Pb", "1d", "1/3", "2/3", 0.5], ["Mg", "1f", "2/3", "1/3", 0.5], ["Cl", "6l", 0.3943, 0.0234, 0.3025]]}}, "values": {"formation_energy_eV_per_atom": -1.725, "energy_above_hull_meV_per_atom": 106, "cohesive_energy_eV_per_atom": 3.23, "band_gap_eV": 0.26, "gap_is_direct": false, "least_direct_gap_eV": 0.41, "density_g_per_cm3": 3.16, "volume_Å3_per_atom": 33.68, "magnetic_order": "antiferromagnetic", "kind_of_order_is_decided_in_this_method": false, "net_moment_μB_per_formula_unit": 0.0, "formation_energy_with_spin_orbit_eV_per_atom": -1.695, "band_gap_with_spin_orbit_eV": 0.25, "dimensions_of_bonding": 3, "is_polar": false, "nearest_neighbours_Å": {"Mg–Cl": 2.51, "Pb–Cl": 2.71, "Cs–Cl": 3.43}, "neighbours": {"Cs": "6 Cl at 3.43 Å [CsCl₆ octahedron, angles 78 to 104°]", "Pb": "6 Cl at 2.71 Å [PbCl₆ octahedron, angles 79 to 97°]", "Mg": "6 Cl at 2.51 Å [MgCl₆ octahedron, angles 87 to 97°]", "Cl": "1 Mg at 2.51 Å, 1 Pb at 2.71 Å and 1 Cs at 3.43 Å"}, "shortest_distances_of_other_pairs_Å": {"Pb–Mg": 3.9}, "lowest_mixture_of_other_formulas": [{"formula": "Cs2PbCl6", "space_group": "Fm-3m", "share_of_atoms": 0.5, "formation_energy_eV_per_atom": -1.689, "structure_is_from": "the Materials Project"}, {"formula": "MgCl2", "space_group": "R-3m", "share_of_atoms": 0.333, "formation_energy_eV_per_atom": -2.229, "structure_is_from": "the Materials Project"}, {"formula": "PbCl2", "space_group": "Pnma", "share_of_atoms": 0.167, "formation_energy_eV_per_atom": -1.464, "structure_is_from": "the Materials Project"}], "energy_above_that_mixture_meV_per_atom": 106}, "notes_on_the_results": {"notes": ["Through its 6 Cl, Pb shares edges with 3 Mg. Through its 6 Cl, Mg shares edges with 3 Pb. That count leaves out Cs.", "The magnetic order is undecided, since the lowest states are too close to rank with confidence.", "The gap depends on the order: in r²SCAN+rVV10 and on the same k-points, another state, with a net moment of 1.0 μB per formula unit, has a gap that is 0.10 eV narrower.", "Spin–orbit coupling changes the gap by at most a third, and on average narrows the direct gaps by under a third of the least one, so the bands are taken not to be inverted by it.", "In r²SCAN+rVV10, a gap as narrow as this crystal's is often half the real one, or less.", "By the formula's charges, its Pb has a partly filled s shell, so in the real crystal those ions may split into two valences, and have no moments. In our tests the lowest forms of BaBiO₃, SrBiO₃ and BiO₂ had two Bi sites and no moments."], "on_the_method": {"known_error": "On compounds with a large volume per atom in our tests, it missed measured formation enthalpies by 0.06 eV per atom and volumes by 1.7% on average. Its competing phases and elements may have used any of our builds. Put on one zero, their energies agreed within 0.13 meV per atom in nine of ten, but about one magnetic run in fifty ended in another state."}}, "run_times": {"relaxation_and_ground_state": ["The learned potential PET-MAD, first guess at the structure, which DFT may not use (9 atoms): 10 s on 4 vCPUs (AMD EPYC).", "r²SCAN+rVV10 single point, 6 runs (9 atoms): from 15 s (81 k-points, light settings) to 36 s (150 k-points, spin-polarised) on 4 vCPUs (Intel Xeon), summing to 2.4 min.", "r²SCAN+rVV10 single point, 4 runs (18 atoms, spin-polarised): from 15 s (48 k-points, light settings) to 21 s (75 k-points) on 16 vCPUs (Intel Xeon), summing to 68 s.", "r²SCAN+rVV10 relaxation (9 atoms, 81 k-points, spin-polarised, 6 steps): 18 s on 16 vCPUs (Intel Xeon).", "r²SCAN+rVV10 single point with band energies, 3 runs (18 atoms, spin-polarised): from 26 s (32 k-points, bands at 9 k-points) to 42 s (75 k-points, bands at 36 k-points) on 16 vCPUs (Intel Xeon), summing to 96 s.", "r²SCAN+rVV10+SOC single point with band energies, 2 runs (18 atoms, 32 k-points): 17 s (with a search for the band edges over many further k-points) and 40 s (bands at 9 k-points) on 16 vCPUs.", "Together these used 74 vCPU-minutes."]}}